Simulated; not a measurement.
{"formula": "Cs5Nb2S4Cl9", "space_group": "Immm", "property": "Seebeck coefficient against doping and temperature", "of": {"carriers": "electrons"}, "method": {"name": "Boltzmann equation at a constant relaxation time, on HSE06's bands with spin–orbit coupling, as our own script fitted them to its levels and r²SCAN's", "program": "The DFT code and BoltzTraP2 26.3.1", "known_error": "In our only tests with gaps over 1 eV in r²SCAN, on three oxides and TiCoSb, whose gaps reach 2.2 eV, it fell short of all 14 measured coefficients, typically by a third. Our checks add no k-points between the lines that a note describes, so a value can occasionally be off by several times what they show, above all where many bands cross near an edge, as in a supercell."}, "notes": ["Each mass is that of one parabolic band with as many electrons and the same conductivity or Seebeck coefficient.", "While one sign of carrier conducts, the coefficient depends on how the relaxation time changes with energy, and not on its length. The second set of values has scattering in proportion to the density of states, which in doped crystals missed measurements by more, nearly always falling short, and sometimes had the wrong sign.", "The highest power factor is sought among the dopings of 10¹⁷ to 10²¹ per cm³ that give the coefficient the carriers' own sign, and leave the Fermi level within 0.5 eV of the gap.", "Doping only moves the Fermi level in the static crystal's bands, which is crude at 10²¹ per cm³. Phonon drag and polarons are left out, and whether the crystal can be so doped or so heated isn't calculated.", "The remaining notes are on the crystal's structure and ground state.", "The gap in r²SCAN+rVV10 is typically 20 to 30% too narrow, by our tests."], "caution": "Some of these results are doubtful; see the notes after them.", "values": {"net_doping_per_cm3": [1e+18, 1e+19, 1e+20, 1e+21], "seebeck_coefficient_microvolt_per_K": {"300 K": [-695, -497, -296, -86], "600 K": [-724, -526, -326, -114], "900 K": [-737, -539, -339, -127]}, "seebeck_coefficient_with_scattering_by_density_of_states_microvolt_per_K": {"300 K": [-736, -538, -338, -124], "600 K": [-760, -561, -361, -141], "900 K": [-758, -559, -359, -138]}, "seebeck_coefficient_by_axis_microvolt_per_K": {"a": {"300 K": [-695, -497, -297, -86], "600 K": [-724, -526, -326, -113], "900 K": [-735, -537, -337, -124]}, "b": {"300 K": [null, null, null, null], "600 K": [null, null, null, null], "900 K": [null, null, null, null]}, "c": {"300 K": [null, null, null, null], "600 K": [null, null, null, null], "900 K": [null, null, null, null]}}, "conductivity_over_relaxation_time_1e18_per_ohm_m_s": {"300 K": [0.0051, 0.051, 0.51, 4.9], "600 K": [0.0049, 0.049, 0.49, 4.7], "900 K": [0.0045, 0.045, 0.45, 4.2]}, "conductivity_over_relaxation_time_by_axis_1e18_per_ohm_m_s": {"a": {"300 K": [0.015, 0.15, 1.5, 15], "600 K": [0.015, 0.15, 1.5, 14], "900 K": [0.013, 0.13, 1.3, 12]}, "b": {"300 K": [null, null, null, null], "600 K": [null, null, null, null], "900 K": [null, null, null, null]}, "c": {"300 K": [null, null, null, null], "600 K": [null, null, null, null], "900 K": [null, null, null, null]}}, "fermi_level_above_the_conduction_band_bottom_eV": {"300 K": [-0.17, -0.11, -0.05, 0.04], "600 K": [-0.36, -0.24, -0.12, 0.04], "900 K": [-0.56, -0.38, -0.2, 0.02]}, "conductivity_mass_in_electron_masses": {"300 K": [5.5, 5.5, 5.5, 5.8], "600 K": [5.8, 5.8, 5.8, 6.0], "900 K": [6.2, 6.2, 6.2, 6.7]}, "seebeck_mass_in_electron_masses": {"300 K": [4.8, 4.8, 4.6, 3.0], "600 K": [3.0, 3.0, 2.9, 2.1], "900 K": [2.2, 2.2, 2.1, 1.6]}, "highest_power_factor_over_relaxation_time_1e10_W_per_m_K2_s": {"300 K": 6.0, "600 K": 7.9, "900 K": 8.3}, "doping_at_that_power_factor_per_cm3": {"300 K": 3e+20, "600 K": 5e+20, "900 K": 5e+20}, "seebeck_coefficient_at_that_power_factor_microvolt_per_K": {"300 K": -190, "600 K": -188, "900 K": -194}, "gap_of_these_bands_eV": 2.68}, "structure": {"cell": {"a": 7.167, "b": 10.336, "c": 16.25}, "sites": [["Cs", "2a", 0, 0, 0], ["Cs", "8l", 0, 0.2798, 0.3369], ["Nb", "4j", 0.5, 0, 0.4106], ["S", "8n", 0.2475, 0.4029, 0], ["Cl", "2b", 0, 0.5, 0.5], ["Cl", "8l", 0, 0.254, 0.1295], ["Cl", "8m", 0.2596, 0, 0.2962]], "relaxed_in": "r²SCAN+rVV10", "starting_structure": "a calculated one from the Materials Project"}, "ground_state": {"method": "r²SCAN+rVV10", "program": "dft", "energy_above_hull_meV_per_atom": 0, "magnetic_order": "none"}, "notes_on_the_results": {"notes": ["The electrons are so heavy that they may hop rather than move in bands, which the calculation assumes.", "The bands are r²SCAN's, corrected by a fit to HSE06's own levels at 39 k-points. Near the edges the fit misses a point that is left out of it by about 8 meV, on average.", "The bands have a gap of 2.68 eV, against a gap of 1.88 eV in r²SCAN with spin–orbit coupling.", "Within 0.3 eV of their bottom, the conduction bands have minima at the zone-boundary point k = (0.5, 0, 0.5) (one valley). Here k is in the reciprocal axes of the conventional cell. Valleys with a barrier of under 15 meV between them count as one. Where two bands cross, the interpolation can make the crossing look like a valley.", "The sums count the calculated bands' states within 1.2 eV of the band edges, with BoltzTraP2's limit on the Fermi function's argument (fd._FD_XMAX) set to 60. For the second set, our script finds the mean squared velocity at each energy in bins of 0.005 meV, on up to eight randomly shifted k-meshes.", "BoltzTraP2 interpolated the bands from 382 k-points that symmetry leaves distinct, and misses further points near the edges by about 1 meV. The crystal's lattice planes lie up to 8.7 Å apart, so each k-point near a band edge was put on a line of 16 across the zone, at right angles to those planes. As a check, the sums were repeated with lines of half as many, with other random shifts. That changes the given tables of Seebeck coefficients and conductivities by 1% or less, with a coefficient's size taken as at least 86 μV/K and at most 500. The values along an axis are null wherever it conducts under 2% as well as the best, since the fit's errors of a few meV can exceed the bands' own dispersion along it.", "The values without an axis are for grains of all orientations side by side. It can conduct under 5% as well along b and along c as it does at best, so the coefficient there is of little use."]}, "run_times": {"this_property": ["r²SCAN single point, 2 runs (20 atoms): 14 s (24 k-points) and 35 s (72 k-points) on 4 vCPUs (AMD EPYC).", "r²SCAN single point with band energies, 2 runs (20 atoms, 24 k-points): 12 s (bands at 24 k-points) and 25 s (bands at 35 k-points) on 16 vCPUs (AMD EPYC).", "r²SCAN+SOC single point with band energies, 4 runs (20 atoms, 24 k-points): from 24 s (bands at 4 k-points) to 2.0 min (bands at 50 k-points) on 16 vCPUs (Intel Xeon), summing to 3.4 min.", "Gaussian-process model of a hybrid's correction to the bands, 4 runs: 1 s each on 4 vCPUs (AMD EPYC), summing to 4 s.", "HSE06+SOC single point with band energies, 4 runs (20 atoms, 9 k-points, light settings): from 94 s (bands at 5 k-points) to 5.1 min (bands at 12 k-points) on 32 vCPUs (Intel Xeon), summing to 13 min.", "r²SCAN+SOC single point with band energies, 4 runs (20 atoms, 24 k-points): from 91 s (bands at 88 k-points) to 2.5 min (bands at 87 k-points) on 16 vCPUs (Intel Xeon), summing to 7.9 min.", "BoltzTraP2, band interpolation and Boltzmann transport, 2 runs (20 atoms, 10 bands): 9 s (174 irreducible k-points) and 10 s (382 irreducible k-points) on 4 vCPUs (AMD EPYC).", "BoltzTraP2, band interpolation and search for valleys (20 atoms, 10 bands, 39 irreducible k-points): 3 s on 4 vCPUs (AMD EPYC).", "Together these used 10 vCPU-hours."]}}